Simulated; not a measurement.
{"formula": "Li3BS3", "space_group": "Pnma", "property": "point defect", "of": {"defect": "interstitial H"}, "method": {"name": "r²SCAN supercell at one k-point, searched from several starting structures in PBEsol, corrected for its size, and set against HSE06's band edges", "program": "VASP 6.6.1, with our DFT code for the band edges and the permittivity, and pydefect 0.10.1 for the correction", "known_error": "Hydrogen's levels were 0.07 eV from measured ones on average in eight semiconductors, though in wide gaps it came out deep where a shallow state is also seen; formation energies were 0.5 eV off for Schottky and Frenkel pairs, nearly all in halides, and a like calculation of neutral oxygen vacancies was 0.8 eV off."}, "notes": ["Charges from +1 to −1 were calculated, in a supercell of 56 atoms whose images lie 10.2 Å apart. There, at one mean-value k-point, away from Γ, VASP relaxed ten defect structures with PBEsol, and then, with r²SCAN, the best at each charge that the defect held. A relaxation stops, often at its first step in the second functional, once it is predicted to gain under 4 meV more in the first or 8 meV in the second, and that gain is counted. One that runs out of steps may have up to 50 meV left. The size correction (after Kumagai and Oba) uses a static permittivity of 5.4 to 7.3 by axis.", "Only its likeliest places were calculated, so a lower one may have been missed. Only the nearest neighbours are listed, so longer bonds may be left out. HSE06 often makes so wide a gap too narrow, by a few tenths of an eV or, in the widest, by over 2 eV, so levels may lie further from one edge or both than is given, and one just inside the true gap may be missed. The edges' error also passes into the formation energies of charged states, and of those with a shallow or localised carrier.", "The remaining notes are on the crystal's structure and ground state.", "The gap in r²SCAN is typically 20 to 30% too narrow, by our tests."], "caution": "Some of these results are doubtful; see the notes after them.", "structure": {"cell": {"a": 8.117, "b": 10.099, "c": 6.164}, "sites": [["Li", "4c", 0.0045, 0.25, 0.0479], ["Li", "8d", 0.17, 0.5095, 0.6039], ["B", "4c", 0.3809, 0.25, 0.8824], ["S", "4c", 0.2976, 0.25, 0.1584], ["S", "8d", 0.078, 0.5939, 0.2417]], "relaxed_in": "r²SCAN", "starting_structure": "a measured one from the Crystallography Open Database"}, "values": {"host_band_gap_eV": 4.13, "stable_charges": [1, -1], "transition_levels": [{"charges": "+1/-1", "above_valence_band_eV": 1.88, "below_conduction_band_eV": 2.25}], "formation_energy_with_fermi_level_at_valence_band_top_eV": {"+1": -0.35, "-1": 3.41}, "formation_energy_with_fermi_level_in_mid_gap_eV": 1.34, "growth_for_these_energies": {"favours_the_defect": "most", "chemical_potentials_from_elements_at_0_K_eV": {"H": -0.71}, "in_equilibrium_with": ["H₂ gas at 1000 K and 1 bar"]}}, "ground_state": {"method": "r²SCAN", "program": "our DFT code", "energy_above_hull_meV_per_atom": 0, "magnetic_order": "none"}, "notes_on_the_results": {"notes": ["Aligned by the mean electrostatic potential, HSE06's valence-band top lies 0.46 eV below r²SCAN's, and its conduction-band bottom 0.18 eV above r²SCAN's, whose gap is 3.49 eV with the supercell's settings. Unless it is said below, a deep level stays put while those edges move, so its depth changes by that edge's shift.", "The level (+1/−1) takes more than one electron at once (negative U), and there the charge 0 lies 0.25 eV higher with its hole self-trapped (and its self-interaction taken out).", "At a charge of +1, it has 1 S at 1.34 Å, and one Li atom has moved 1.3 Å away from it. At a charge of −1, it has 1 B at 1.23 Å.", "The following capture's numbers are only for information, and aren't settled, since one of its two states is never stable. At a charge of 0 the defect can capture an electron from the conduction-band bottom, which frees 2.51 eV. The atoms then move, by 2.8 amu^½ Å in mass-weighted distance, and give 1.10 eV to phonons, so the emission peaks at 1.41 eV. Of that relaxation, 0.24 eV is the correction for the cell's size, mostly for the ions' polarisation beyond it. The motion and its forces are only those within the cell. By the forces that set off that motion, the phonons' mean energy is 47 meV, and so the Huang–Rhys factor is 23. That makes the band 0.53 eV wide at half its height in the cold, and 0.63 eV at 300 K. The two states' parabolas cross 0.45 eV up, which is the classical barrier to capture without light. Any error in HSE06's gap passes into these energies. This capture is at the level (0/−1), 1.63 eV above the valence-band top and 2.51 eV below the conduction-band bottom. That isn't among the levels above, since the state at a charge of 0 misses being stable by 0.25 eV where it comes nearest. In that state the hole traps itself. It is shared by two S, which close from 3.24 to 2.81 Å and hold 45% and 41% of its orbital.", "With the Fermi level at the valence-band top, the formation energy is 1.78 eV at a charge of 0. By these runs that charge is never stable.", "H₂ is taken as no richer than at 1000 K and 1 bar, and all else is at 0 K. Steam and hydrogen's other gaseous compounds are counted only as solids at 0 K, so in a crystal that hydrogen reduces easily the true formation energy is higher. With the Fermi level less than 0.35 eV above the valence-band top, or less than 0.73 eV below the conduction-band bottom, its energy is below zero, so it would form until it had pushed the Fermi level back.", "The remaining notes are on the crystal's structure and ground state.", "Only estimates put some other structures of this formula higher, so one may still be lower. They rest partly on a stored DFT result in ABINIT's r²SCAN, shifted by a fit to the scale of our DFT code's r²SCAN, and partly on a structure that a learned potential relaxed, and DFT didn't."]}, "run_times": {"this_property": ["Our DFT code, r²SCAN single point (28 atoms, 24 k-points): 9 s on 4 vCPUs (AMD EPYC).", "Our DFT code, HSE06 single point with band energies (28 atoms, 12 k-points, bands at 4 k-points): 93 s on 16 vCPUs (AMD EPYC).", "Our DFT code, r²SCAN single point with band energies (28 atoms, 54 k-points, bands at 4 k-points): 5 s on 16 vCPUs (AMD EPYC).", "Our DFT code, r²SCAN DFPT Γ-point phonons, permittivity and Born charges with their ground state (28 atoms, 24 k-points, further k-points of its own for the field's response): 48 s on 16 vCPUs (AMD EPYC).", "pydefect, finite-size charge corrections, 19 runs: 2 to 8 s each on 4 vCPUs (AMD EPYC), summing to 73 s.", "Its runs, timed or not, include those on the perfect crystal, and any on an element, but not those behind its hull of competing phases."]}}